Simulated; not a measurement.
{"formula": "Pd7SnSb2As2", "space_group": "I4/mmm", "property": "plasma frequency and Fermi velocity", "method": {"name": "r²SCAN", "program": "The DFT code and BoltzTraP2 26.3.1", "known_error": "In our tests on 28 metals, its plasma frequencies missed the measured ones by 13% in the median and were mostly too high, most of all in the magnets Fe and FeSn, at 1.7 and 2.6 times the measured."}, "notes": ["BoltzTraP2 interpolated the bands from 218 irreducible k-points. The sums over the Fermi surface are at 300 K, without spin–orbit coupling. The plasma frequency is Drude's, unscreened. All electrons are taken to have one mean free path λ, which isn't calculated. Correlations that make electrons heavier are left out."], "values": {"plasma_frequency_eV": 4.32, "rms_fermi_velocity_1e5_m_per_s": 7.25, "resistivity_times_mean_free_path_1e-16_ohm_m2": 20.5, "lowest_plasma_frequency_eV": 1.15, "highest_plasma_frequency_eV": 5.23, "resistivity_times_mean_free_path_along_best_axis_1e-16_ohm_m2": 14.2, "resistivity_times_mean_free_path_along_worst_axis_1e-16_ohm_m2": 200}, "structure": {"cell": {"a": 3.907, "c": 30.433}, "sites": [["Pd", "2a", 0, 0, 0], ["Pd", "4e", 0, 0, 0.1986], ["Pd", "8g", 0, 0.5, 0.0691], ["Sn", "2b", 0, 0, 0.5], ["Sb", "4e", 0, 0, 0.2863], ["As", "4e", 0, 0, 0.1178]], "relaxed_in": "r²SCAN", "starting_structure": "a calculated one from the Alexandria database"}, "ground_state": {"method": "r²SCAN", "program": "dft", "energy_above_hull_meV_per_atom": 53, "magnetic_order": "none"}, "notes_on_the_results": {"notes": ["The plasma frequency is 5.23 eV in the ab plane and 1.15 along c, with a root mean square of 4.32. On their own k-mesh, these sums have 0.26 states per eV and atom at the Fermi level.", "The resistivity times λ is 14.2 × 10⁻¹⁶ Ω m² in the ab plane and 200 along c, with a harmonic mean of 20.5."]}, "run_times": {"this_property": ["r²SCAN single point with band energies (12 atoms, 200 k-points, bands at 40 k-points): 29 s on 4 vCPUs (AMD EPYC).", "r²SCAN single point with band energies, 4 runs (12 atoms, 200 k-points): from 21 s (bands at 119 k-points) to 47 s (bands at 320 k-points) on 16 vCPUs (Intel Xeon), summing to 2.1 min.", "BoltzTraP2, band interpolation and Boltzmann transport, 3 runs (12 atoms, 11 bands): from 5 s (119 irreducible k-points) to 8 s (218 irreducible k-points) on 4 vCPUs (AMD EPYC), summing to 19 s.", "Together these used 37 vCPU-minutes."]}}